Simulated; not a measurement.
{"formula": "Au3ZrTe4", "space_group": "P-43m", "property": "Mössbauer parameters", "of": {"nucleus": "197Au"}, "method": {"name": "r²SCAN+rVV10", "program": "dft", "known_error": "Those of linear gold(I) were 11 to 38% too small, and those of square-planar gold(III) up to 1.9 mm/s off, most of all where the measured one is near zero."}, "notes": ["Spin–orbit coupling is left out, which can move the gradients at and beside Au and Te. In our tests it moved some heavy elements' by next to nothing, and Bi's in Bi₂Se₃ by over half."], "structure": {"cell": {"a": 6.167}, "sites": [["Au", "3c", 0, 0.5, 0.5], ["Zr", "1b", 0.5, 0.5, 0.5], ["Te", "4e", 0.2334, 0.2334, 0.2334]], "relaxed_in": "r²SCAN+rVV10", "starting_structure": "a guess, made by putting other elements into a known structure and scaling its cell"}, "values": {"sites": {"Au": {"isomer_shift_mm_per_s": null, "quadrupole_splitting_mm_per_s": -0.92, "Vzz_1e21_V_per_m2": -8.67, "asymmetry": 0, "Vzz_axis": "along ⟨100⟩"}}}, "ground_state": {"method": "r²SCAN+rVV10", "program": "dft", "energy_above_hull_meV_per_atom": 52, "magnetic_order": "none"}, "notes_on_the_results": {"notes": ["The parameters are for atoms at rest. Velocities are for the γ ray of 77.3 keV. The splitting has the sign of eQVzz, for the ground level's tabulated quadrupole moment Q of +547 mb (Stone, IAEA, INDC(NDS)-0833, 2021).", "At Au the isomer shift comes out as +0.98 mm/s.", "By Löwdin's projections in the DFT code, Au's d orbitals hold 9.68 electrons, and dxy + dx²−y² − (dxz + dyz)/2 − dz² is +0.03, with z along the axis of Vzz. These counts move charge from anions to cations, so they compare only between sites with like neighbours, and to about 0.03 electron. A positive imbalance makes Vzz more positive, but uneven p orbitals, which aren't counted, often outweigh it.", "The isomer shift is against a source in Pt, from the density at the nucleus by a straight line that is fitted to the measured shifts of 12 sites. It misses those by nearly a fifth of their range, so the shift isn't given as a value."]}, "run_times": {"this_property": ["r²SCAN+rVV10 single point with electric field gradients (8 atoms, 13×13×13 k-mesh): 87 s on 4 vCPUs (Intel Xeon).", "r²SCAN+rVV10 single point with electric field gradients on a coarser k-mesh as a check (8 atoms, 864 k-points): 64 s on 4 vCPUs (Intel Xeon).", "r²SCAN+rVV10 single point (8 atoms, 500 k-points): 28 s on 4 vCPUs (AMD EPYC).", "Together these used 12 vCPU-minutes."]}}